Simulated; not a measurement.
{"reaction": "TeMeCl → TeCl + Me", "what": "Loss of Me from chloro(methyl)tellurium as a radical, in the gas", "ligands": {"Me": "methyl"}, "about": "Each species is calculated as one uncharged molecule in vacuum, in its lowest form found, whatever its form in a real solid, liquid or vapour. Molecules are chosen to fill series, and some have never been made.", "series": ["Loss of Me from MMeCl as a radical, in the gas", "Loss of X from TeClX as a radical, in the gas", "Loss of Me from TeMeZ as a radical, in the gas"], "method": {"program": "The DFT code, in Gaussian basis sets, with all electrons and scalar relativity (X2C).", "structures": "Shapes, conformers and spins were searched with the learned potential OrbMol-v2. The lowest few of each spin were then relaxed in PBE0-D3(BJ), which also gave the harmonic vibrations. That used x2c-TZVPPall on C and H, and the energies' basis on other atoms.", "energies": "Single points on those structures, each with a search for lower electronic states, in x2c-TZVPPall (quadruple zeta from K on) with added diffuse functions, and with no counterpoise correction. Open shells are unrestricted, and so is a singlet where that lowers it. Each species has the spin that is lowest in ωB97M-V, which is the main method. ωB97M(2) is a double hybrid.", "CCSD(T)": "On restricted Hartree–Fock orbitals, in x2c-TZVPPall, plus MP2's change on going to x2c-QZVPPall with added diffuse functions. Hf to Hg instead have cc-pwCVTZ-PP and cc-pwCVQZ-PP, with core potentials. The valence is correlated, with any shells just under it, and the rest is frozen. It isn't extrapolated to a complete basis.", "thermal_terms": "An ideal gas at 1 bar, of rigid rotors with PBE0-D3(BJ)'s unscaled harmonic vibrations. The entropy of modes under about 100 cm⁻¹ is damped by Grimme's formula. Only one conformer counts, so entropies and free energies of floppy molecules are rough. All the methods share these terms, and the spin–orbit shift.", "charges_and_bond_orders": "Intrinsic charges and spin populations come from the DFT code's own form of intrinsic atomic orbitals, and bond orders are Wiberg–Mayer indices in similar orbitals.", "spin_orbit_coupling": "Its shift is that of self-consistent two-component PBE0, in a triple-zeta basis with spin–orbit core potentials on heavy atoms. A light degenerate radical has its first-order lowering instead, and a free F, Cl or Br atom has its hydride's shift plus that lowering (an atom's from the DFT code's built-in PBE atom)."}, "check_against_measurements": "On 36 measured main-group bond enthalpies (nearly all to H, halogens or alkyls, and none of them to Ga or In), ωB97M-V is off by a mean of 10 kJ/mol (3.1%), and passes the marks that were set beforehand. Its changes between like molecules are 18% off, and 40 of the 40 clear ones have the right sign. The other methods' mean errors are PBE0-D3(BJ) 4.7% on 39, r²SCAN-D4 5.4% on 39, ωB97M(2) 3.3%, CCSD(T) 3.3% on 38. Cases that the two ωB97M functionals were probably fitted to don't count for those.", "check_of_the_search": "Of 139 random reactions that were searched again, with 2.5 times the effort and other random starts, 0 of 263 species and 2 of 32 saddles came out over 4 kJ/mol lower. The largest fall in a barrier was 41 kJ/mol (13%). The reaction enthalpies moved by a mean of 0.1 kJ/mol (0.04%). That leaves out 1 whose repeat hadn't ended.", "doubts": ["TeCl has a degenerate ground state, whose spin–orbit lowering (about 22 kJ/mol to first order) is treated only roughly, and may be missed in part or wholly. Every method shares that error."], "products_less_reactants": {"enthalpy_at_298_K_kJ_per_mol": {"ωB97M-V": 218.1, "PBE0-D3(BJ)": 218.5, "r²SCAN-D4": 201.6, "ωB97M(2)": 226.2, "CCSD(T)": 220.9}, "agreement": "The 5 values agree on its sign. They span 25 kJ/mol, or 11% of ωB97M-V's.", "its_parts_kJ_per_mol": {"ωB97M-V electronic energy": 256.8, "spin–orbit shift": -25.5, "PBE0-D3(BJ) zero-point energy": -18.0, "heating to 298 K": 4.8}, "PBE0-D3(BJ)_entropy_at_298_K_J_per_mol_K": 133, "ωB97M-V_Gibbs_energy_at_1_bar_kJ_per_mol": {"298 K": 178, "500 K": 151, "700 K": 123}, "D3(BJ)_dispersion's_part_of_PBE0's_value_kJ_per_mol": 6.6}, "the_broken_bond_in_PBE0-D3(BJ)": {"ligand": "Me", "distances_Å": {"Te–C": 2.126}, "bond_order": 1.0, "relaxed_force_constant_N_per_m": 222, "ligand's_intrinsic_charge_e": -0.12, "ligand's_Bader_charge_e": -0.17, "electronic_energy_to_part_the_unrelaxed_fragments_kJ_per_mol": 282, "their_relaxation_afterwards_kJ_per_mol": {"the rest": -1, "the ligand": -25}}, "ceilings_on_the_rate": {"method": "A rough ceiling, as no path was searched: the equilibrium constant, times the rate at which the two products would rejoin if every collision of hard spheres 5 Å across did so, and at most kT/h. A barrier to rejoining, a change of spin or the need to line up makes the real rate lower, perhaps by powers of ten. It's the forward rate alone, in the high-pressure limit, so a small molecule at a reactor's pressure can be far slower, and a surface far faster. The rates aren't checked against measurements, and an error of 10 kJ/mol changes one 8-fold at 300 °C. The methods share their entropies, whose error can be tenfold too, and isn't in the spread.", "200 °C": {"log10_of_the_rate_per_s": {"ωB97M-V": -7.0, "PBE0-D3(BJ)": -7.1, "r²SCAN-D4": -5.2, "ωB97M(2)": -7.9, "CCSD(T)": -7.3}, "spread_across_methods_in_powers_of_ten": 2.7, "in_ωB97M-V": {"set_by": "the products' parting", "ΔH_kJ_per_mol": 219, "log10_of_the_prefactor_of_exp(−ΔH/RT)_per_s": 17.1}}, "300 °C": {"log10_of_the_rate_per_s": {"ωB97M-V": -2.9, "PBE0-D3(BJ)": -2.9, "r²SCAN-D4": -1.4, "ωB97M(2)": -3.6, "CCSD(T)": -3.1}, "spread_across_methods_in_powers_of_ten": 2.2, "in_ωB97M-V": {"set_by": "the products' parting", "ΔH_kJ_per_mol": 219, "log10_of_the_prefactor_of_exp(−ΔH/RT)_per_s": 17.1}}, "400 °C": {"log10_of_the_rate_per_s": {"ωB97M-V": 0.1, "PBE0-D3(BJ)": 0.1, "r²SCAN-D4": 1.4, "ωB97M(2)": -0.5, "CCSD(T)": -0.1}, "spread_across_methods_in_powers_of_ten": 1.9, "in_ωB97M-V": {"set_by": "the products' parting", "ΔH_kJ_per_mol": 218, "log10_of_the_prefactor_of_exp(−ΔH/RT)_per_s": 17.0}}}, "species": [{"species": "TeMeCl", "name": "chloro(methyl)tellurium", "formula": "CH3ClTe", "spin": "singlet", "starts_relaxed": {"by the learned potential": 24, "by DFT, until clearly higher": 3}, "in_PBE0-D3(BJ)": {"bonds_to_the_centre": [{"ligand": "Me", "count": 1, "distances_Å": {"Te–C": 2.126}, "bond_order": 1.0, "relaxed_force_constant_N_per_m": 222, "ligand's_intrinsic_charge_e": -0.12}, {"ligand": "Cl", "count": 1, "distances_Å": {"Te–Cl": 2.338}, "bond_order": 0.88, "relaxed_force_constant_N_per_m": 232, "ligand's_intrinsic_charge_e": -0.33}], "angles_degrees": {"C–Te–Cl": [95]}, "centre's_charge_e": {"intrinsic": 0.45, "Bader": 0.66}, "dipole_moment_D": 2.45, "highest_filled_level_eV": -6.2, "orbital_gap_eV": 3.99, "zero_point_energy_kJ_per_mol": 98.6, "entropy_at_298_K_J_per_mol_K": 314, "strongest_harmonic_infrared_bands_[cm⁻¹,km/mol]": [[376, 27], [834, 8], [852, 5], [1436, 6], [1459, 10]], "atoms_Å": "Te 0.000 0.000 0.000; C -0.308 -0.203 -2.093; H -1.374 -0.216 -2.303; H 0.189 0.611 -2.613; H 0.139 -1.156 -2.377; Cl -1.065 2.075 0.164"}}, {"species": "TeCl", "name": "tellurium monochloride", "formula": "ClTe", "spin": "doublet", "⟨S²⟩_in_ωB97M-V": 0.753, "starts_relaxed": {"by the learned potential": 8, "by DFT, until clearly higher": 1}, "in_PBE0-D3(BJ)": {"bonds_to_the_centre": [{"ligand": "Cl", "count": 1, "distances_Å": {"Te–Cl": 2.31}, "bond_order": 1.04, "relaxed_force_constant_N_per_m": 254, "ligand's_intrinsic_charge_e": -0.27}], "centre's_charge_e": {"intrinsic": 0.27, "Bader": 0.44}, "centre's_intrinsic_spin_population": 0.92, "dipole_moment_D": 1.35, "highest_filled_level_eV": -6.43, "orbital_gap_eV": 2.1, "zero_point_energy_kJ_per_mol": 2.4, "entropy_at_298_K_J_per_mol_K": 253, "strongest_harmonic_infrared_bands_[cm⁻¹,km/mol]": [[394, 27]], "atoms_Å": "Te 0.000 0.000 0.000; Cl -0.025 -2.109 0.943"}}, {"species": "Me", "name": "methyl radical", "formula": "CH3", "smiles": "[CH3]", "spin": "doublet", "⟨S²⟩_in_ωB97M-V": 0.753}], "run_times": ["search over shapes, conformers and spins, with the learned potential OrbMol-v2, 3 runs (2 to 6 atoms): 8 to 25 s each on 4 vCPUs (AMD EPYC).", "PBE0-D3(BJ) relaxations and vibrations, in the DFT code, 3 runs (2 to 6 atoms): 14 to 190 s each on 4 vCPUs (AMD EPYC, Intel Xeon).", "single points in four functionals, with PBE0's charges and bond orders, in the DFT code, 3 runs (2 to 6 atoms): 15 to 101 s each on 4 vCPUs (AMD EPYC).", "PBE0 single points without and with spin–orbit coupling, in the DFT code, 3 runs (2 to 6 atoms): 3 to 13 s each on 4 vCPUs (AMD EPYC).", "CCSD(T) in a triple-zeta basis, and MP2 in a quadruple-zeta one, in the DFT code (6 atoms): 18 s on 8 vCPUs (AMD EPYC).", "CCSD(T) in a triple-zeta basis, and MP2 in a quadruple-zeta one, in the DFT code, 2 runs (2 to 4 atoms): 4 to 16 s each on 4 vCPUs (AMD EPYC).", "PBE0-D3(BJ) single points of the two unrelaxed fragments, in the DFT code (2 atoms): 8 s on 4 vCPUs (AMD EPYC)."]}